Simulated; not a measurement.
{"subject": "Diffusion of one Mg adatom at a close-packed step of Ta(110)", "series": ["Adatoms at a close-packed step of Ta(110), in which the adatom changes", "Mg adatoms at a close-packed step of metals' bcc (110) faces, in which the substrate's metal changes"], "substrate": "The cell has Ta₈₀ and one adatom, in 11.37 × 12.28 Å at 90°, and is 25.1 Å high. It was cut from the bcc crystal (a = 3.281 Å in PBEsol), with close-packed rows along x, and its lowest 40 atoms are held. The slab is the vicinal (5 4 1) face, whose straight steps have no kinks and lie only four or five rows apart. The clean slab was relaxed in each semilocal method, also from one random shake, which found nothing lower by over 0.02 eV. No other reconstruction was tried, whatever the real face does.", "method": {"PBEsol": "Plane-wave PAW in the DFT code, with a cutoff of 420 eV (the middle of a smooth one), 3 × 3 k-points centred on Γ, Gaussian smearing of 0.15 eV extrapolated to zero, and a dipole correction. Sites and saddles were run without spin, unless a test of each found a lower magnetic state. Each site and saddle is converged to 0.03 eV/Å on DFT's own forces, and each saddle's DFT curvature along its path is negative or nearly zero, unless a doubt says otherwise. Forces had an SCF tolerance of 1e-6 eV an atom, which is looser than the default. Each energy had the default, and the program's search for lower electronic states. In a magnetic slab that search keeps the order of the slab's moments.", "r²SCAN+rVV10": "Converged in the same way at its own lattice constant (+0.4%), with a cutoff of 450 eV. Its points began at PBEsol's, and it had no search of its own for other sites or paths.", "RPBE": "Converged in the same way at its own lattice constant (+1.8%), with a cutoff of 420 eV. Its points began at PBEsol's, and it had no search of its own for other sites or paths.", "search": "The learned potential PET-MAD-S v1.6.0, corrected to this case's 30 PBEsol points, proposed the structures. From 26 unlike places it found 4 sites and traced 5 paths between sites, and 2 exchanges with one surface atom, of which DFT followed the lowest if it came within about 0.6 eV of the hops. Every energy here is DFT's, but which sites a saddle joins, and the stability of each point in other directions, rest on that corrected potential. An exchange that DFT didn't follow can still end far below the adatom's lowest site.", "left_out": "The energies have no zero-point or thermal part, and no spin–orbit coupling. The cell is neutral, and the surface has no defects but those named."}, "known_errors": ["Against 5 measured barriers along steps, r²SCAN+rVV10's median error is 35% (0.27 eV), and against 10 measured Ehrlich–Schwoebel barriers it is 0.15 eV (120% of their mean size), with 0.68 eV the worst. PBEsol's are 39% and 136%, and RPBE's 30% and 98%. Always guessing the median measured value would err by 18% and 0.05 eV (44%), so both miss our marks. It was noticed afterwards that one measured descent probably counts from a trap at the step's brink. Counted so, r²SCAN+rVV10's median error falls to 0.10 eV (85%), which still misses. Real steps have kinks, at which descent can be easier. On flat faces, mostly of metals, r²SCAN+rVV10's barriers have a median error of 26% against 87 measurements, which misses our mark of 20%.", "Against 26 measured adsorption energies of metal atoms, nearly all on metals, r²SCAN+rVV10's median error is 26% (0.53 eV; always guessing the measured median gives 15%), and it binds too strongly in 21. That misses our mark of 10%.", "A harder search from other starts, begun on another potential, was made for 7 random cases of this sort (1 slower one had not ended, and may do worse). It changed none of 27 barriers by over 0.03 eV, and 1 more had a value in only one of the searches. Rearranged structures are only met by chance, and it met one over 0.1 eV below the usual search's lowest in none of those cases.", "In 4 random cases at steps, one more layer with a finer k-mesh and more vacuum changed barriers by a mean of 0.02 eV (4% of their mean size) and at most 0.05 eV, and adsorption energies by a mean of 0.01 eV (1% or less of their mean size) and at most 0.01 eV. It changed one case's Ehrlich–Schwoebel barriers by more, from +0.09 to -0.06 eV by a hop, and from -0.07 to -0.16 by exchange. Wider terraces weren't tried. "], "meanings": "An adsorption energy is from the clean slab and the free atom, and is negative where the atom binds. The terrace's hop runs along the step, between the first and second rows behind the edge's own. A barrier for descending counts from the lowest site at the brink, or from the terrace's if the brink has none. An Ehrlich–Schwoebel barrier is the descent's saddle less that of the terrace's hop. In an exchange the adatom takes the place of an atom of the edge, and pushes it out to the step's foot. Exchange on the terrace and along the foot isn't covered, though on some (100) faces it is the terrace's easier move.", "doubts": ["Some of these results are doubtful; see the notes after them."], "energies_eV": {"barrier for hopping on the terrace": {"PBEsol": 0.125, "r²SCAN+rVV10": 0.113, "RPBE": 0.114}, "barrier for hopping along the step's foot": {"PBEsol": 0.146, "r²SCAN+rVV10": 0.15, "RPBE": 0.137}, "barrier for descending by a hop": {"PBEsol": 0.513, "r²SCAN+rVV10": 0.596, "RPBE": 0.471}, "Ehrlich–Schwoebel barrier, by a hop": {"PBEsol": 0.503, "r²SCAN+rVV10": 0.585, "RPBE": 0.437}, "energy at the step's foot, from the terrace": {"PBEsol": -0.465, "r²SCAN+rVV10": -0.459, "RPBE": -0.396}, "adsorption energy at the step's foot": {"PBEsol": -2.558, "r²SCAN+rVV10": -2.727, "RPBE": -2.032}}, "agreement_between_methods": ["The barrier for hopping along the step's foot spans 0.013 eV among these 3 methods, or 9% of their mean size.", "The adsorption energy at the step's foot spans 0.695 eV among these 3 methods, or 28% of their mean size.", "They agree on the sign of each energy that more than one of them gives."], "rates_per_second": {"about": "At 25, 100, 250 and 400 °C, for crossing one copy of that saddle from the site that its barrier counts from, by transition-state theory with no tunnelling or recrossing. Every method takes PBEsol's prefactors, which treat the adatom alone, on a held slab, as a quantum harmonic oscillator. The prefactors haven't been checked against measurements, and an error of 0.1 eV in a barrier changes a rate 49-fold at 25 °C and 5.6-fold at 400 °C.", "hopping on the terrace": {"prefactor": "1.8e12, 1.8e12, 1.8e12, 1.8e12 (from vibrations of 1.6, 3.5 and 7.0 THz at the site, and 3.0 and 7.2 THz across the saddle)", "note": "The barrier is under 3 kT from 250 °C in PBEsol, r²SCAN+rVV10 and RPBE. The motion is then no longer by separate hops, and the rate is only a scale.", "PBEsol": "1.4e10, 3.6e10, 1.1e11, 2.0e11", "r²SCAN+rVV10": "2.2e10, 5.2e10, 1.4e11, 2.5e11", "RPBE": "2.1e10, 5.1e10, 1.4e11, 2.5e11", "fastest_over_slowest": "1.6, 1.5, 1.3, 1.2"}, "hopping along the step's foot": {"prefactor": "2.4e12, 2.4e12, 2.4e12, 2.4e12 (from vibrations of 2.5, 4.8 and 6.8 THz at the site, and 4.9 and 6.9 THz across the saddle)", "note": "The barrier is under 3 kT from 400 °C in PBEsol, r²SCAN+rVV10 and RPBE. The motion is then no longer by separate hops, and the rate is only a scale.", "PBEsol": "8.3e9, 2.6e10, 9.6e10, 2.0e11", "r²SCAN+rVV10": "7.1e9, 2.3e10, 8.7e10, 1.8e11", "RPBE": "1.2e10, 3.4e10, 1.2e11, 2.3e11", "fastest_over_slowest": "1.7, 1.5, 1.3, 1.3"}, "descending by a hop": {"prefactor": "2.8e12, 2.8e12, 2.7e12, 2.7e12 (from vibrations of 1.9, 3.4 and 6.9 THz at the site, and 2.7 and 6.0 THz across the saddle)", "PBEsol": "5.9e3, 3.2e5, 3.1e7, 3.9e8", "r²SCAN+rVV10": "2.3e2, 2.5e4, 5.0e6, 9.4e7", "RPBE": "3.0e4, 1.2e6, 7.9e7, 8.1e8", "fastest_over_slowest": "1.3e2, 49, 16, 8.6"}}, "sites_and_saddles_in_PBEsol": {"terrace site": {"nearest_neighbours_A": "1 Ta at 2.86, 1 Ta at 2.90, 1 Ta at 3.11, 1 Ta at 3.35", "distance_beyond_the_edge's_row_A": -4.01, "height_over_the_edge's_row_A": 2.39, "most_displaced_atom_of_the_slab": "Ta, by 0.05 Å", "adatom's_Bader_charge_e": 0.91, "adatom's_Hirshfeld_moment_muB": 0.0, "change_in_the_work_function_eV": -0.51, "atoms_around_the_adatom_A": "Mg 0.00 0.00 0.00; Ta 1.10 0.79 -2.52; Ta -0.87 -1.91 -2.00; Ta -1.75 0.75 -2.46; Ta 1.97 -1.86 -1.97; Ta 0.16 3.37 -2.90"}, "saddle on the terrace": {"energy_over_the_terrace_site_eV": 0.125, "nearest_neighbours_A": "1 Ta at 2.80, 1 Ta at 2.86", "distance_beyond_the_edge's_row_A": -3.94, "height_over_the_edge's_row_A": 2.47, "most_displaced_atom_of_the_slab": "Ta, by 0.07 Å", "adatom's_Bader_charge_e": 0.85, "adatom's_Hirshfeld_moment_muB": 0.0, "change_in_the_work_function_eV": -0.56, "adatom's_rough_share_of_the_motion_along_the_path": 0.99, "atoms_around_the_adatom_A": "Mg 0.00 0.00 0.00; Ta -0.42 0.84 -2.64; Ta 0.55 -1.85 -2.11; Ta -2.29 -1.78 -2.04; Ta 2.43 0.80 -2.52; Ta -3.25 0.83 -2.56"}, "site at the brink": {"energy_over_the_terrace_site_eV": 0.115, "nearest_neighbours_A": "1 Ta at 2.87, 1 Ta at 2.88, 1 Ta at 3.11, 1 Ta at 3.35", "distance_beyond_the_edge's_row_A": -1.32, "height_over_the_edge's_row_A": 2.39, "most_displaced_atom_of_the_slab": "Ta, by 0.13 Å", "adatom's_Bader_charge_e": 0.88, "adatom's_Hirshfeld_moment_muB": 0.0, "change_in_the_work_function_eV": -0.43, "atoms_around_the_adatom_A": "Mg 0.00 0.00 0.00; Ta -0.67 -1.82 -2.11; Ta 1.12 0.82 -2.52; Ta -1.73 0.76 -2.47; Ta 2.11 -1.66 -2.01; Ta -3.51 -1.67 -2.07"}, "saddle of the descent by a hop": {"energy_over_the_terrace_site_eV": 0.628, "nearest_neighbours_A": "1 Ta at 2.91, 1 Ta at 2.94", "distance_beyond_the_edge's_row_A": 1.25, "height_over_the_edge's_row_A": 2.25, "most_displaced_atom_of_the_slab": "Ta, by 0.04 Å", "adatom's_Bader_charge_e": 0.63, "adatom's_Hirshfeld_moment_muB": 0.0, "change_in_the_work_function_eV": -0.52, "adatom's_rough_share_of_the_motion_along_the_path": 0.98, "atoms_around_the_adatom_A": "Mg 0.00 0.00 0.00; Ta -1.36 0.82 -2.44; Ta 1.47 0.80 -2.42; Ta 0.41 -1.06 -4.19; Ta 0.42 3.33 -2.84; Ta -4.20 0.80 -2.45"}, "site at the step's foot": {"energy_over_the_terrace_site_eV": -0.465, "nearest_neighbours_A": "1 Ta at 2.84, 1 Ta at 2.98, 1 Ta at 3.04, 1 Ta at 3.29, 1 Ta at 3.31, 1 Ta at 3.33", "distance_beyond_the_edge's_row_A": 2.83, "height_over_the_edge's_row_A": 0.23, "most_displaced_atom_of_the_slab": "Ta, by 0.08 Å", "adatom's_Bader_charge_e": 1.09, "adatom's_Hirshfeld_moment_muB": 0.0, "change_in_the_work_function_eV": -0.18, "atoms_around_the_adatom_A": "Mg 0.00 0.00 0.00; Ta 0.86 0.89 -2.56; Ta -0.98 -1.84 -2.14; Ta -0.93 2.80 -0.73; Ta -2.01 0.85 -2.46; Ta 1.85 -1.77 -2.09; Ta 1.84 2.68 -0.74"}, "saddle along the step's foot": {"energy_over_the_terrace_site_eV": -0.318, "nearest_neighbours_A": "1 Ta at 2.83, 1 Ta at 2.92, 1 Ta at 2.97", "distance_beyond_the_edge's_row_A": 2.86, "height_over_the_edge's_row_A": 0.31, "most_displaced_atom_of_the_slab": "Ta, by 0.11 Å", "adatom's_Bader_charge_e": 1.05, "adatom's_Hirshfeld_moment_muB": 0.0, "change_in_the_work_function_eV": -0.2, "adatom's_rough_share_of_the_motion_along_the_path": 0.97, "atoms_around_the_adatom_A": "Mg 0.00 0.00 0.00; Ta -0.69 0.90 -2.60; Ta 0.38 -1.81 -2.26; Ta 0.40 2.82 -0.84; Ta 2.16 0.88 -2.52; Ta -2.39 2.66 -0.86; Ta -2.44 -1.74 -2.15"}}, "clean_surface": {"work_function_eV": {"PBEsol": 4.48, "r²SCAN+rVV10": 4.53, "RPBE": 4.24}, "largest_Hirshfeld_moment_of_an_atom_muB": {"PBEsol": 0.0, "r²SCAN+rVV10": 0.38, "RPBE": 0.0}}, "free_atom": {"moment_muB": {"PBEsol": 0.0, "r²SCAN+rVV10": 0.0, "RPBE": 0.0}}, "notes_on_the_results": {"doubts": ["For the saddle on the terrace, the program warned in r²SCAN+rVV10 that it couldn't confirm the electronic state as the lowest.", "The clean slab is magnetic in r²SCAN+rVV10 (up to 0.38 μB on an atom), but not in PBEsol and RPBE. That magnetism may be an error of the functional, which its values then carry."]}, "run_times": ["r²SCAN+rVV10 relaxation of a bulk metal in the DFT code (1 atoms): 12 s on 8 vCPUs (AMD EPYC).", "r²SCAN+rVV10 relaxation of a clean slab (80 atoms): 391 s on one H100.", "PBEsol relaxation of a bulk metal in the DFT code (1 atoms): 8 s on 8 vCPUs (AMD EPYC).", "PBEsol relaxation of a clean slab, 2 runs (80 atoms): 20 to 40 s each on one H100.", "search for sites and paths on the learned potential PET-MAD-S v1.6.0 (81 atoms): 256 s on 8 vCPUs (AMD EPYC).", "PBEsol single points that steer the search in the DFT code, 4 runs (81 atoms): 12 to 24 s each on one H100.", "search for sites and paths on the learned potential PET-MAD-S v1.6.0, corrected to the DFT points so far, 2 runs (81 atoms): 328 to 619 s each on 8 vCPUs (AMD EPYC, Intel Xeon).", "PBEsol points that settle a minimum, and its search for lower states, in the DFT code, 3 runs (81 atoms): 45 to 56 s each on one H100.", "PBEsol points that settle a saddle, and its search for lower states, in the DFT code, 3 runs (81 atoms): 50 to 55 s each on one H100.", "PBEsol single point of a clean slab, with the search for lower states, in the DFT code (80 atoms): 34 s on one H100.", "PBEsol states of a free atom in the DFT code (1 atoms): 6 s on 8 vCPUs (AMD EPYC).", "PBEsol single points for the adatom's vibrations in the DFT code, 6 runs (81 atoms): 26 to 40 s each on one H100.", "r²SCAN+rVV10 single point of a clean slab, with the search for lower states, in the DFT code (80 atoms): 180 s on one H100.", "r²SCAN+rVV10 states of a free atom in the DFT code (1 atoms): 36 s on 8 vCPUs (AMD EPYC).", "r²SCAN+rVV10 points that settle a minimum, and its search for lower states, in the DFT code, 3 runs (81 atoms): 203 to 251 s each on one H100.", "r²SCAN+rVV10 points that settle a saddle, and its search for lower states, in the DFT code, 3 runs (81 atoms): 173 to 261 s each on one H100.", "RPBE relaxation of a bulk metal in the DFT code (1 atoms): 9 s on 8 vCPUs (AMD EPYC).", "RPBE relaxation of a clean slab, 2 runs (80 atoms): 24 to 44 s each on one H100.", "RPBE single point of a clean slab, with the search for lower states, in the DFT code (80 atoms): 39 s on one H100.", "RPBE states of a free atom in the DFT code (1 atoms): 7 s on 8 vCPUs (AMD EPYC).", "RPBE points that settle a minimum, and its search for lower states, in the DFT code, 3 runs (81 atoms): 49 to 96 s each on one H100.", "RPBE points that settle a saddle, and its search for lower states, in the DFT code, 3 runs (81 atoms): 60 to 67 s each on one H100."]}